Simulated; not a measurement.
{"formula": "TaNbMoRh", "space_group": "P4mm", "property": "plasma frequency and Fermi velocity", "method": {"name": "r²SCAN", "program": "The DFT code and BoltzTraP2 26.3.1", "known_error": "In our tests on 28 metals, its plasma frequencies missed the measured ones by 13% in the median and were mostly too high, most of all in the magnets Fe and FeSn, at 1.7 and 2.6 times the measured."}, "notes": ["BoltzTraP2 interpolated the bands from 671 irreducible k-points. The sums over the Fermi surface are at 300 K, without spin–orbit coupling. The plasma frequency is Drude's, unscreened. All electrons are taken to have one mean free path λ, which isn't calculated. Correlations that make electrons heavier are left out."], "structure": {"cell": {"a": 3.217, "c": 6.299}, "sites": [["Ta", "1a", 0, 0, 0], ["Nb", "1a", 0, 0, 0.4901], ["Mo", "1b", 0.5, 0.5, 0.2463], ["Rh", "1b", 0.5, 0.5, 0.75]], "relaxed_in": "r²SCAN", "starting_structure": "a calculated one from the Alexandria database"}, "values": {"plasma_frequency_eV": 5.05, "rms_fermi_velocity_1e5_m_per_s": 4.68, "resistivity_times_mean_free_path_1e-16_ohm_m2": 9.67, "lowest_plasma_frequency_eV": 4.97, "highest_plasma_frequency_eV": 5.09, "resistivity_times_mean_free_path_along_best_axis_1e-16_ohm_m2": 9.26, "resistivity_times_mean_free_path_along_worst_axis_1e-16_ohm_m2": 10.6}, "ground_state": {"method": "r²SCAN", "program": "dft", "energy_above_hull_meV_per_atom": 33, "magnetic_order": "none"}, "notes_on_the_results": {"notes": ["The plasma frequency is 5.09 eV in the ab plane and 4.97 along c, with a root mean square of 5.05. On their own k-mesh, these sums have 0.73 states per eV and atom at the Fermi level.", "The resistivity times λ is 9.26 × 10⁻¹⁶ Ω m² in the ab plane and 10.6 along c, with a harmonic mean of 9.67."]}, "run_times": {"this_property": ["r²SCAN single point with band energies, 5 runs (4 atoms, 648 k-points): from 10 s (bands at 320 k-points) to 18 s (bands at 671 k-points) on 4 vCPUs (AMD EPYC), summing to 68 s.", "BoltzTraP2, band interpolation and Boltzmann transport, 3 runs (4 atoms, 4 bands): from 5 s (108 irreducible k-points) to 9 s (671 irreducible k-points) on 4 vCPUs (AMD EPYC), summing to 20 s.", "Together these used 5.9 vCPU-minutes."]}}